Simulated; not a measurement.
{"material": "amorphous B₂Si₂O₇ on 4H-SiC", "family": "amorphous insulators on GaN and silicon carbide", "design": {"channel": "4H-SiC", "host": "B", "guest": "Si", "share": 0.5, "nitrogen": 0}, "what": "one periodic stack of amorphous B₂Si₂O₇ and 4H-SiC(0001), with two interfaces", "formula": "B20C120H24O82Si140", "method": "Quenched from the melt with the learned potential PET-MAD, and partly relaxed in r²SCAN with the channel's inner planes held. The barriers use this stack's line-up, HSE06 edges for the channel, and dielectric-dependent PBE0 edges for the vibrating glass. The channel is two mirrored halves, whose backs are capped with hydrogen and face each other across a gap.", "check_against_measurements": {"summary": "Barriers for holes were compared with 18 photoemission values from three groups, mostly of simple oxides on GaN. A change of insulator within one group's values was 0.63 eV off, against 1.03 eV for predicting no change, but among the metal oxides alone it was hardly better than predicting no change. Barriers for electrons failed the same check (1.6 eV off, no better than no change), and oxynitrides, the interface's own dipole and the other properties are unchecked.", "properties": {"barrier for holes": {"bar": "missed, with an error in a change of 0.63 eV, where 0.5 was allowed and predicting no change gives 1.03", "least_change_taken_as_resolved": "0.65 eV"}}, "failed": {"barrier for electrons": "an error in a change of 1.63 eV, against a bar of 0.50 and 1.60 for predicting no change"}}, "known_limit": "Against 12 measured cases on GaN and SiC, ten of this method's conduction edges were within about 0.8 eV, as often high as low. MgO's was about 3 eV too low, and that of an oxide of Al and Ti 1.5 eV too high. So a change in the barrier for electrons between insulators was no better than predicting none.", "caveats": ["By our own rule, a cell is partly crystallised if its cations' strongest Bragg peak is over half a perfect crystal's. Glassy ones have 0.15 to 0.4 of it, and some lie between.", "The hybrid's gaps of these glasses can miss those of real films by about 2 eV either way. Silica's is 9.9 eV against a measured 8.9 (Afanas'ev and Stesmans, 2000), and MgO's barriers on GaN are 2.3 eV for holes and 0.1 for electrons, against a measured 1.2 and 2.8 (Supardan and colleagues, 2019)."], "against_photoemission": "This very pair wasn't compared. In the check's SiO₂ on 4H-SiC, the insulator's conduction edge over the channel's valence edge is 0.13 eV above one group's measured value, and the barrier for holes is 0.88 eV above one group's measured value. This design may miss by another amount.", "quench_ps": 13.8, "partly_crystallised": false, "strongest_bragg_peak_of_the_cations": 0.223, "barriers_ev": {"electrons": 4.041, "holes": 3.247}, "r2scan_gap_at_one_k_point_ev": 0.023, "largest_force_left_ev_angstrom": 0.114, "structure_from_learned_potential": {"lattice_angstrom": [[9.228, 5.328, 0.0], [-9.228, 5.328, 0.0], [0.0, 0.0, 45.755]], "sites_fractional": [["Si", 0.0007, 0.498, 0.6017], ["Si", 0.1654, 0.8379, 0.6014], ["Si", 0.9946, 0.0022, 0.5985], ["Si", 0.1675, 0.3323, 0.597], ["Si", 0.3428, 0.6706, 0.5995], ["Si", 0.3278, 0.1733, 0.6008], ["Si", 0.5032, 0.5024, 0.599], ["Si", 0.6748, 0.8418, 0.5982], ["Si", 0.4999, 0.9977, 0.6], ["Si", 0.6659, 0.3334, 0.5984], ["Si", 0.8315, 0.6651, 0.5997], ["Si", 0.835, 0.163, 0.5987], ["C", 0.1692, 0.6691, 0.5881], ["C", 0.3333, 0.0046, 0.5875], ["C", 0.1644, 0.1651, 0.5839], ["C", 0.3362, 0.5022, 0.5852], ["C", 0.5033, 0.8361, 0.5844], ["C", 0.4982, 0.3335, 0.5851], ["C", 0.6678, 0.669, 0.5851], ["C", 0.8345, 0.0024, 0.5821], ["C", 0.6663, 0.1663, 0.5863], ["C", 0.836, 0.5002, 0.5855], ["C", 0.9985, 0.833, 0.5864], ["C", 0.0007, 0.3351, 0.5856], ["Si", 0.1668, 0.6671, 0.5453], ["Si", 0.3331, 0.0011, 0.5451], ["Si", 0.1661, 0.1659, 0.5436], ["Si", 0.3345, 0.5009, 0.544], ["Si", 0.5007, 0.834, 0.5439], ["Si", 0.4991, 0.333, 0.5441], ["Si", 0.667, 0.6672, 0.5441], ["Si", 0.8336, 0.0004, 0.5428], ["Si", 0.6663, 0.1661, 0.5445], ["Si", 0.8343, 0.5001, 0.5444], ["Si", 0.9994, 0.833, 0.5447], ["Si", 0.9997, 0.3337, 0.5443], ["C", 0.1667, 0.5, 0.5303], ["C", 0.3333, 0.8333, 0.5303], ["C", 0.1667, 1.0, 0.5303], ["C", 0.3333, 0.3333, 0.5303], ["C", 0.5, 0.6667, 0.5303], ["C", 0.5, 0.1667, 0.5303], ["C", 0.6667, 0.5, 0.5303], ["C", 0.8333, 0.8333, 0.5303], ["C", 0.6667, 1.0, 0.5303], ["C", 0.8333, 0.3333, 0.5303], ["C", 0.0, 0.6667, 0.5303], ["C", 0.0, 0.1667, 0.5303], ["Si", 0.1667, 0.5, 0.4889], ["Si", 0.3333, 0.8333, 0.4889], ["Si", 0.1667, 1.0, 0.4889], ["Si", 0.3333, 0.3333, 0.4889], ["Si", 0.5, 0.6667, 0.4889], ["Si", 0.5, 0.1667, 0.4889], ["Si", 0.6667, 0.5, 0.4889], ["Si", 0.8333, 0.8333, 0.4889], ["Si", 0.6667, 1.0, 0.4889], ["Si", 0.8333, 0.3333, 0.4889], ["Si", 0.0, 0.6667, 0.4889], ["Si", 0.0, 0.1667, 0.4889], ["C", 0.1667, 0.6667, 0.4751], ["C", 0.3333, 0.0, 0.4751], ["C", 0.1667, 0.1667, 0.4751], ["C", 0.3333, 0.5, 0.4751], ["C", 0.5, 0.8333, 0.4751], ["C", 0.5, 0.3333, 0.4751], ["C", 0.6667, 0.6667, 0.4751], ["C", 0.8333, 0.0, 0.4751], ["C", 0.6667, 0.1667, 0.4751], ["C", 0.8333, 0.5, 0.4751], ["C", 0.0, 0.8333, 0.4751], ["C", 0.0, 0.3333, 0.4751], ["Si", 0.1667, 0.6667, 0.4338], ["Si", 0.3333, 0.0, 0.4338], ["Si", 0.1667, 0.1667, 0.4338], ["Si", 0.3333, 0.5, 0.4338], ["Si", 0.5, 0.8333, 0.4338], ["Si", 0.5, 0.3333, 0.4338], ["Si", 0.6667, 0.6667, 0.4338], ["Si", 0.8333, 0.0, 0.4338], ["Si", 0.6667, 0.1667, 0.4338], ["Si", 0.8333, 0.5, 0.4338], ["Si", 0.0, 0.8333, 0.4338], ["Si", 0.0, 0.3333, 0.4338], ["C", 1.0, 0.5, 0.4202], ["C", 0.1667, 0.8333, 0.4202], ["C", 0.0, 0.0, 0.4202], ["C", 0.1667, 0.3333, 0.4202], ["C", 0.3333, 0.6667, 0.4202], ["C", 0.3333, 0.1667, 0.4202], ["C", 0.5, 0.5, 0.4202], ["C", 0.6667, 0.8333, 0.4202], ["C", 0.5, 1.0, 0.4202], ["C", 0.6667, 0.3333, 0.4202], ["C", 0.8333, 0.6667, 0.4202], ["C", 0.8333, 0.1667, 0.4202], ["Si", 1.0, 0.5, 0.3788], ["Si", 0.1667, 0.8333, 0.3788], ["Si", 0.0, 0.0, 0.3788], ["Si", 0.1667, 0.3333, 0.3788], ["Si", 0.3333, 0.6667, 0.3788], ["Si", 0.3333, 0.1667, 0.3788], ["Si", 0.5, 0.5, 0.3788], ["Si", 0.6667, 0.8333, 0.3788], ["Si", 0.5, 1.0, 0.3788], ["Si", 0.6667, 0.3333, 0.3788], ["Si", 0.8333, 0.6667, 0.3788], ["Si", 0.8333, 0.1667, 0.3788], ["C", 0.1667, 0.6667, 0.365], ["C", 0.3333, 0.0, 0.365], ["C", 0.1667, 0.1667, 0.365], ["C", 0.3333, 0.5, 0.365], ["C", 0.5, 0.8333, 0.365], ["C", 0.5, 0.3333, 0.365], ["C", 0.6667, 0.6667, 0.365], ["C", 0.8333, 0.0, 0.365], ["C", 0.6667, 0.1667, 0.365], ["C", 0.8333, 0.5, 0.365], ["C", 0.0, 0.8333, 0.365], ["C", 0.0, 0.3333, 0.365], ["H", 0.1667, 0.6667, 0.3417], ["H", 0.3333, 0.0, 0.3417], ["H", 0.1667, 0.1667, 0.3417], ["H", 0.3333, 0.5, 0.3417], ["H", 0.5, 0.8333, 0.3417], ["H", 0.5, 0.3333, 0.3417], ["H", 0.6667, 0.6667, 0.3417], ["H", 0.8333, 0.0, 0.3417], ["H", 0.6667, 0.1667, 0.3417], ["H", 0.8333, 0.5, 0.3417], ["H", 0.0, 0.8333, 0.3417], ["H", 0.0, 0.3333, 0.3417], ["Si", 0.0033, 0.5047, 0.0011], ["Si", 0.1648, 0.8292, 0.0009], ["Si", 0.9989, 0.0011, 0.9979], ["Si", 0.1609, 0.3331, 0.9998], ["Si", 0.3381, 0.6706, 0.0014], ["Si", 0.3335, 0.1657, 0.9998], ["Si", 0.4987, 0.4967, 0.0006], ["Si", 0.6586, 0.8327, 0.9995], ["Si", 0.4946, 0.0019, 0.9997], ["Si", 0.6635, 0.3405, 0.9991], ["Si", 0.831, 0.6687, 0.0011], ["Si", 0.8375, 0.1726, 0.9995], ["C", 0.1698, 0.6674, 0.0152], ["C", 0.3291, 0.9988, 0.0144], ["C", 0.1655, 0.1671, 0.0126], ["C", 0.3319, 0.4987, 0.0131], ["C", 0.4997, 0.8388, 0.015], ["C", 0.4974, 0.3319, 0.0149], ["C", 0.6632, 0.6677, 0.0139], ["C", 0.831, 0.9999, 0.0121], ["C", 0.6665, 0.1708, 0.0116], ["C", 0.8332, 0.5021, 0.0138], ["C", 0.9994, 0.8354, 0.0134], ["C", 0.9992, 0.3365, 0.015], ["Si", 0.1675, 0.6669, 0.0556], ["Si", 0.3325, 0.9996, 0.0552], ["Si", 0.1664, 0.1665, 0.0544], ["Si", 0.3329, 0.4993, 0.0548], ["Si", 0.5002, 0.8348, 0.0554], ["Si", 0.4995, 0.3328, 0.0553], ["Si", 0.6659, 0.667, 0.055], ["Si", 0.833, 0.9998, 0.0542], ["Si", 0.6668, 0.1677, 0.0541], ["Si", 0.833, 0.4999, 0.055], ["Si", 0.0, 0.8343, 0.0548], ["Si", 0.9998, 0.3339, 0.0554], ["C", 0.1667, 0.5, 0.0687], ["C", 0.3333, 0.8333, 0.0687], ["C", 0.1667, 1.0, 0.0687], ["C", 0.3333, 0.3333, 0.0687], ["C", 0.5, 0.6667, 0.0687], ["C", 0.5, 0.1667, 0.0687], ["C", 0.6667, 0.5, 0.0687], ["C", 0.8333, 0.8333, 0.0687], ["C", 0.6667, 1.0, 0.0687], ["C", 0.8333, 0.3333, 0.0687], ["C", 0.0, 0.6667, 0.0687], ["C", 0.0, 0.1667, 0.0687], ["Si", 0.1667, 0.5, 0.1101], ["Si", 0.3333, 0.8333, 0.1101], ["Si", 0.1667, 1.0, 0.1101], ["Si", 0.3333, 0.3333, 0.1101], ["Si", 0.5, 0.6667, 0.1101], ["Si", 0.5, 0.1667, 0.1101], ["Si", 0.6667, 0.5, 0.1101], ["Si", 0.8333, 0.8333, 0.1101], ["Si", 0.6667, 1.0, 0.1101], ["Si", 0.8333, 0.3333, 0.1101], ["Si", 0.0, 0.6667, 0.1101], ["Si", 0.0, 0.1667, 0.1101], ["C", 0.1667, 0.6667, 0.1238], ["C", 0.3333, 0.0, 0.1238], ["C", 0.1667, 0.1667, 0.1238], ["C", 0.3333, 0.5, 0.1238], ["C", 0.5, 0.8333, 0.1238], ["C", 0.5, 0.3333, 0.1238], ["C", 0.6667, 0.6667, 0.1238], ["C", 0.8333, 0.0, 0.1238], ["C", 0.6667, 0.1667, 0.1238], ["C", 0.8333, 0.5, 0.1238], ["C", 0.0, 0.8333, 0.1238], ["C", 0.0, 0.3333, 0.1238], ["Si", 0.1667, 0.6667, 0.1651], ["Si", 0.3333, 0.0, 0.1651], ["Si", 0.1667, 0.1667, 0.1651], ["Si", 0.3333, 0.5, 0.1651], ["Si", 0.5, 0.8333, 0.1651], ["Si", 0.5, 0.3333, 0.1651], ["Si", 0.6667, 0.6667, 0.1651], ["Si", 0.8333, 0.0, 0.1651], ["Si", 0.6667, 0.1667, 0.1651], ["Si", 0.8333, 0.5, 0.1651], ["Si", 0.0, 0.8333, 0.1651], ["Si", 0.0, 0.3333, 0.1651], ["C", 1.0, 0.5, 0.1787], ["C", 0.1667, 0.8333, 0.1787], ["C", 0.0, 0.0, 0.1787], ["C", 0.1667, 0.3333, 0.1787], ["C", 0.3333, 0.6667, 0.1787], ["C", 0.3333, 0.1667, 0.1787], ["C", 0.5, 0.5, 0.1787], ["C", 0.6667, 0.8333, 0.1787], ["C", 0.5, 1.0, 0.1787], ["C", 0.6667, 0.3333, 0.1787], ["C", 0.8333, 0.6667, 0.1787], ["C", 0.8333, 0.1667, 0.1787], ["Si", 1.0, 0.5, 0.2201], ["Si", 0.1667, 0.8333, 0.2201], ["Si", 0.0, 0.0, 0.2201], ["Si", 0.1667, 0.3333, 0.2201], ["Si", 0.3333, 0.6667, 0.2201], ["Si", 0.3333, 0.1667, 0.2201], ["Si", 0.5, 0.5, 0.2201], ["Si", 0.6667, 0.8333, 0.2201], ["Si", 0.5, 1.0, 0.2201], ["Si", 0.6667, 0.3333, 0.2201], ["Si", 0.8333, 0.6667, 0.2201], ["Si", 0.8333, 0.1667, 0.2201], ["C", 0.1667, 0.6667, 0.2339], ["C", 0.3333, 0.0, 0.2339], ["C", 0.1667, 0.1667, 0.2339], ["C", 0.3333, 0.5, 0.2339], ["C", 0.5, 0.8333, 0.2339], ["C", 0.5, 0.3333, 0.2339], ["C", 0.6667, 0.6667, 0.2339], ["C", 0.8333, 0.0, 0.2339], ["C", 0.6667, 0.1667, 0.2339], ["C", 0.8333, 0.5, 0.2339], ["C", 0.0, 0.8333, 0.2339], ["C", 0.0, 0.3333, 0.2339], ["H", 0.1667, 0.6667, 0.2573], ["H", 0.3333, 0.0, 0.2573], ["H", 0.1667, 0.1667, 0.2573], ["H", 0.3333, 0.5, 0.2573], ["H", 0.5, 0.8333, 0.2573], ["H", 0.5, 0.3333, 0.2573], ["H", 0.6667, 0.6667, 0.2573], ["H", 0.8333, 0.0, 0.2573], ["H", 0.6667, 0.1667, 0.2573], ["H", 0.8333, 0.5, 0.2573], ["H", 0.0, 0.8333, 0.2573], ["H", 0.0, 0.3333, 0.2573], ["O", 0.1835, 0.3303, 0.6318], ["O", 0.1955, 0.5926, 0.7361], ["O", 0.6597, 0.4699, 0.6822], ["B", 0.1654, 0.4542, 0.7417], ["O", 0.6002, 0.8688, 0.8564], ["O", 0.1974, 0.6574, 0.9203], ["Si", 0.6628, 0.4918, 0.6477], ["B", 0.586, 0.4348, 0.9495], ["O", 0.1785, 0.3706, 0.7205], ["Si", 0.7745, 0.4588, 0.7042], ["Si", 0.7063, 0.8986, 0.694], ["O", 0.8217, 0.6668, 0.9661], ["B", 0.003, 0.3184, 0.8945], ["B", 0.1205, 0.2149, 0.8403], ["O", 0.3644, 0.6855, 0.9663], ["O", 0.4714, 0.262, 0.7579], ["O", 0.7616, 0.1363, 0.8347], ["B", 0.4912, 0.7685, 0.9503], ["Si", 0.2399, 0.746, 0.7518], ["Si", 0.7522, 0.6404, 0.8069], ["O", 0.3085, 0.196, 0.6362], ["O", 0.5499, 0.0936, 0.8657], ["O", 0.3561, 0.4306, 0.8993], ["B", 0.0019, 0.2842, 0.9505], ["O", 0.9465, 0.1152, 0.765], ["B", 0.0039, 0.6623, 0.7921], ["O", 0.5147, 0.154, 0.916], ["O", 0.1258, 0.3963, 0.7691], ["O", 0.7049, 0.8725, 0.6327], ["O", 0.2739, 0.9695, 0.9194], ["O", 0.0488, 0.2303, 0.8169], ["Si", 0.3991, 0.0706, 0.9419], ["O", 0.2339, 0.8574, 0.7288], ["B", 0.8524, 0.4696, 0.8251], ["O", 0.3482, 0.1591, 0.9645], ["O", 0.9718, 0.009, 0.6331], ["O", 0.503, 0.9607, 0.8133], ["O", 0.3814, 0.6849, 0.6345], ["O", 0.9198, 0.7253, 0.7948], ["O", 0.9054, 0.4614, 0.6861], ["O", 0.3504, 0.8672, 0.8806], ["O", 0.4896, 0.9723, 0.6355], ["O", 0.129, 0.3892, 0.8794], ["O", 0.6504, 0.3655, 0.964], ["O", 0.2857, 0.7954, 0.6711], ["Si", 0.0856, 0.2383, 0.7822], ["Si", 0.5436, 0.1871, 0.7391], ["B", 0.959, 0.9683, 0.9336], ["O", 0.4568, 0.4605, 0.7875], ["O", 0.4732, 0.0015, 0.9645], ["O", 0.002, 0.3326, 0.9238], ["Si", 0.4053, 0.0408, 0.8884], ["O", 0.0222, 0.5232, 0.9659], ["B", 0.1637, 0.3543, 0.6908], ["O", 0.2199, 0.2079, 0.7789], ["O", 0.967, 0.5341, 0.806], ["O", 0.7309, 0.9829, 0.725], ["O", 0.2178, 0.9627, 0.6845], ["O", 0.0025, 0.0093, 0.9625], ["O", 0.5821, 0.0945, 0.7615], ["O", 0.5235, 0.4999, 0.6348], ["B", 0.2391, 0.2649, 0.649], ["Si", 0.0901, 0.6635, 0.9434], ["O", 0.8373, 0.1396, 0.6333], ["O", 0.09, 0.4067, 0.6755], ["Si", 0.6941, 0.79, 0.8608], ["O", 0.321, 0.1048, 0.8683], ["O", 0.8776, 0.2318, 0.88], ["O", 0.8698, 0.1963, 0.9645], ["O", 0.1297, 0.7297, 0.7773], ["B", 0.2171, 0.8715, 0.6638], ["O", 0.6168, 0.65, 0.8821], ["Si", 0.804, 0.9695, 0.7551], ["O", 0.1554, 0.8044, 0.9658], ["Si", 0.3888, 0.247, 0.8482], ["O", 0.7096, 0.7489, 0.7002], ["O", 0.1563, 0.8548, 0.6366], ["O", 0.8438, 0.9032, 0.8759], ["Si", 0.3917, 0.2855, 0.7854], ["O", 0.8321, 0.6042, 0.7245], ["O", 0.5073, 0.4846, 0.9652], ["B", 0.5894, 0.5616, 0.7767], ["O", 0.6022, 0.5954, 0.748], ["O", 0.7279, 0.7417, 0.8297], ["O", 0.333, 0.6183, 0.8778], ["O", 0.6903, 0.3133, 0.7237], ["O", 0.5214, 0.3803, 0.8654], ["Si", 0.3415, 0.74, 0.8998], ["O", 0.997, 0.4894, 0.6373], ["B", 0.9628, 0.0289, 0.8824], ["Si", 0.5973, 0.0101, 0.8433], ["O", 0.4283, 0.0881, 0.714], ["O", 0.8384, 0.0088, 0.6744], ["O", 0.2681, 0.2952, 0.8411], ["O", 0.482, 0.7922, 0.9218], ["O", 0.9563, 0.6589, 0.9259], ["O", 0.051, 0.115, 0.8613], ["O", 0.8074, 0.6366, 0.6352], ["B", 0.9969, 0.4495, 0.6664], ["O", 0.8748, 0.8262, 0.927], ["O", 0.4316, 0.2271, 0.8148], ["O", 0.4014, 0.8119, 0.7649], ["O", 0.6253, 0.8223, 0.9642], ["O", 0.8584, 0.3859, 0.8465], ["Si", 0.5256, 0.4826, 0.8917], ["O", 0.0008, 0.068, 0.9119], ["O", 0.229, 0.2823, 0.6784], ["O", 0.6617, 0.3487, 0.6339], ["O", 0.7435, 0.5016, 0.8246], ["O", 0.6778, 0.9219, 0.7795], ["O", 0.602, 0.4595, 0.9206], ["B", 0.8325, 0.2516, 0.853], ["Si", 0.7524, 0.6987, 0.73], ["B", 0.295, 0.9695, 0.7096], ["O", 0.1327, 0.3261, 0.9647], ["B", 0.841, 0.0094, 0.6438], ["O", 0.8457, 0.8431, 0.7498], ["Si", 0.4357, 0.8265, 0.6558], ["B", 0.8825, 0.7157, 0.9391], ["O", 0.5449, 0.85, 0.6819], ["Si", 0.5399, 0.948, 0.7798], ["B", 0.2725, 0.4769, 0.8858]]}, "structure_after_r2scan": {"lattice_angstrom": [[9.228, 5.328, 0.0], [-9.228, 5.328, 0.0], [0.0, 0.0, 45.755]], "sites_fractional": [["Si", 0.0025, 0.4979, 0.6016], ["Si", 0.1669, 0.8376, 0.6016], ["Si", 0.9963, 0.0016, 0.5984], ["Si", 0.1687, 0.332, 0.5972], ["Si", 0.3435, 0.6697, 0.5995], ["Si", 0.3294, 0.1725, 0.6007], ["Si", 0.504, 0.5016, 0.5991], ["Si", 0.6748, 0.8397, 0.5979], ["Si", 0.5011, 0.9967, 0.6], ["Si", 0.6672, 0.3331, 0.5985], ["Si", 0.8322, 0.6643, 0.5996], ["Si", 0.836, 0.1627, 0.599], ["C", 0.1696, 0.6682, 0.5881], ["C", 0.334, 0.0034, 0.5875], ["C", 0.1646, 0.1639, 0.5838], ["C", 0.3363, 0.5009, 0.5853], ["C", 0.5031, 0.8346, 0.5842], ["C", 0.4987, 0.3322, 0.585], ["C", 0.6678, 0.6673, 0.5849], ["C", 0.8343, 0.0009, 0.582], ["C", 0.6666, 0.1652, 0.5864], ["C", 0.8367, 0.4991, 0.5855], ["C", 0.999, 0.8317, 0.5864], ["C", 0.0008, 0.3335, 0.5856], ["Si", 0.1673, 0.6673, 0.5454], ["Si", 0.3337, 0.0013, 0.5452], ["Si", 0.1665, 0.166, 0.5436], ["Si", 0.3348, 0.501, 0.5441], ["Si", 0.5012, 0.8341, 0.5438], ["Si", 0.4995, 0.3331, 0.5442], ["Si", 0.6672, 0.6673, 0.5441], ["Si", 0.8341, 0.0007, 0.5428], ["Si", 0.6668, 0.1663, 0.5446], ["Si", 0.8348, 0.5004, 0.5444], ["Si", 0.9998, 0.8331, 0.5447], ["Si", 0.0, 0.3336, 0.5444], ["C", 0.1667, 0.5, 0.5303], ["C", 0.3333, 0.8333, 0.5303], ["C", 0.1667, 1.0, 0.5303], ["C", 0.3333, 0.3333, 0.5303], ["C", 0.5, 0.6667, 0.5303], ["C", 0.5, 0.1667, 0.5303], ["C", 0.6667, 0.5, 0.5303], ["C", 0.8333, 0.8333, 0.5303], ["C", 0.6667, 1.0, 0.5303], ["C", 0.8333, 0.3333, 0.5303], ["C", 0.0, 0.6667, 0.5303], ["C", 0.0, 0.1667, 0.5303], ["Si", 0.1667, 0.5, 0.4889], ["Si", 0.3333, 0.8333, 0.4889], ["Si", 0.1667, 1.0, 0.4889], ["Si", 0.3333, 0.3333, 0.4889], ["Si", 0.5, 0.6667, 0.4889], ["Si", 0.5, 0.1667, 0.4889], ["Si", 0.6667, 0.5, 0.4889], ["Si", 0.8333, 0.8333, 0.4889], ["Si", 0.6667, 1.0, 0.4889], ["Si", 0.8333, 0.3333, 0.4889], ["Si", 0.0, 0.6667, 0.4889], ["Si", 0.0, 0.1667, 0.4889], ["C", 0.1667, 0.6667, 0.4751], ["C", 0.3333, 0.0, 0.4751], ["C", 0.1667, 0.1667, 0.4751], ["C", 0.3333, 0.5, 0.4751], ["C", 0.5, 0.8333, 0.4751], ["C", 0.5, 0.3333, 0.4751], ["C", 0.6667, 0.6667, 0.4751], ["C", 0.8333, 0.0, 0.4751], ["C", 0.6667, 0.1667, 0.4751], ["C", 0.8333, 0.5, 0.4751], ["C", 0.0, 0.8333, 0.4751], ["C", 0.0, 0.3333, 0.4751], ["Si", 0.1667, 0.6667, 0.4338], ["Si", 0.3333, 0.0, 0.4338], ["Si", 0.1667, 0.1667, 0.4338], ["Si", 0.3333, 0.5, 0.4338], ["Si", 0.5, 0.8333, 0.4338], ["Si", 0.5, 0.3333, 0.4338], ["Si", 0.6667, 0.6667, 0.4338], ["Si", 0.8333, 0.0, 0.4338], ["Si", 0.6667, 0.1667, 0.4338], ["Si", 0.8333, 0.5, 0.4338], ["Si", 0.0, 0.8333, 0.4338], ["Si", 0.0, 0.3333, 0.4338], ["C", 1.0, 0.5, 0.4202], ["C", 0.1667, 0.8333, 0.4202], ["C", 0.0, 0.0, 0.4202], ["C", 0.1667, 0.3333, 0.4202], ["C", 0.3333, 0.6667, 0.4202], ["C", 0.3333, 0.1667, 0.4202], ["C", 0.5, 0.5, 0.4202], ["C", 0.6667, 0.8333, 0.4202], ["C", 0.5, 1.0, 0.4202], ["C", 0.6667, 0.3333, 0.4202], ["C", 0.8333, 0.6667, 0.4202], ["C", 0.8333, 0.1667, 0.4202], ["Si", 1.0, 0.5, 0.3788], ["Si", 0.1667, 0.8333, 0.3788], ["Si", 0.0, 0.0, 0.3788], ["Si", 0.1667, 0.3333, 0.3788], ["Si", 0.3333, 0.6667, 0.3788], ["Si", 0.3333, 0.1667, 0.3788], ["Si", 0.5, 0.5, 0.3788], ["Si", 0.6667, 0.8333, 0.3788], ["Si", 0.5, 1.0, 0.3788], ["Si", 0.6667, 0.3333, 0.3788], ["Si", 0.8333, 0.6667, 0.3788], ["Si", 0.8333, 0.1667, 0.3788], ["C", 0.1667, 0.6667, 0.365], ["C", 0.3333, 0.0, 0.365], ["C", 0.1667, 0.1667, 0.365], ["C", 0.3333, 0.5, 0.365], ["C", 0.5, 0.8333, 0.365], ["C", 0.5, 0.3333, 0.365], ["C", 0.6667, 0.6667, 0.365], ["C", 0.8333, 0.0, 0.365], ["C", 0.6667, 0.1667, 0.365], ["C", 0.8333, 0.5, 0.365], ["C", 0.0, 0.8333, 0.365], ["C", 0.0, 0.3333, 0.365], ["H", 0.1667, 0.6667, 0.3417], ["H", 0.3333, 0.0, 0.3417], ["H", 0.1667, 0.1667, 0.3417], ["H", 0.3333, 0.5, 0.3417], ["H", 0.5, 0.8333, 0.3417], ["H", 0.5, 0.3333, 0.3417], ["H", 0.6667, 0.6667, 0.3417], ["H", 0.8333, 0.0, 0.3417], ["H", 0.6667, 0.1667, 0.3417], ["H", 0.8333, 0.5, 0.3417], ["H", 0.0, 0.8333, 0.3417], ["H", 0.0, 0.3333, 0.3417], ["Si", 0.0022, 0.5019, 0.0015], ["Si", 0.1634, 0.8263, 0.0006], ["Si", 0.9993, 0.0001, 0.9976], ["Si", 0.1605, 0.3318, 0.9996], ["Si", 0.338, 0.6686, 0.0012], ["Si", 0.3334, 0.1638, 0.9995], ["Si", 0.4989, 0.4954, 0.0002], ["Si", 0.6591, 0.8313, 0.9993], ["Si", 0.4949, 0.0, 0.9997], ["Si", 0.664, 0.3385, 0.9992], ["Si", 0.8308, 0.6677, 0.0007], ["Si", 0.8365, 0.1706, 0.9995], ["C", 0.1694, 0.6654, 0.015], ["C", 0.3282, 0.9963, 0.014], ["C", 0.1657, 0.1658, 0.0122], ["C", 0.3316, 0.4969, 0.0129], ["C", 0.4996, 0.8372, 0.0148], ["C", 0.4968, 0.33, 0.0146], ["C", 0.6631, 0.6661, 0.0137], ["C", 0.8309, 0.9983, 0.0119], ["C", 0.6658, 0.1689, 0.0116], ["C", 0.8328, 0.501, 0.0137], ["C", 0.9991, 0.8341, 0.0131], ["C", 0.9985, 0.3343, 0.0151], ["Si", 0.1677, 0.6668, 0.0555], ["Si", 0.3323, 0.9992, 0.0549], ["Si", 0.1668, 0.1665, 0.0542], ["Si", 0.3329, 0.499, 0.0546], ["Si", 0.5003, 0.8347, 0.0552], ["Si", 0.4994, 0.3326, 0.0551], ["Si", 0.666, 0.6668, 0.0548], ["Si", 0.833, 0.9995, 0.054], ["Si", 0.6668, 0.1675, 0.0541], ["Si", 0.8331, 0.4999, 0.0549], ["Si", 0.0001, 0.8342, 0.0546], ["Si", 0.9999, 0.3338, 0.0554], ["C", 0.1667, 0.5, 0.0687], ["C", 0.3333, 0.8333, 0.0687], ["C", 0.1667, 1.0, 0.0687], ["C", 0.3333, 0.3333, 0.0687], ["C", 0.5, 0.6667, 0.0687], ["C", 0.5, 0.1667, 0.0687], ["C", 0.6667, 0.5, 0.0687], ["C", 0.8333, 0.8333, 0.0687], ["C", 0.6667, 1.0, 0.0687], ["C", 0.8333, 0.3333, 0.0687], ["C", 0.0, 0.6667, 0.0687], ["C", 0.0, 0.1667, 0.0687], ["Si", 0.1667, 0.5, 0.1101], ["Si", 0.3333, 0.8333, 0.1101], ["Si", 0.1667, 1.0, 0.1101], ["Si", 0.3333, 0.3333, 0.1101], ["Si", 0.5, 0.6667, 0.1101], ["Si", 0.5, 0.1667, 0.1101], ["Si", 0.6667, 0.5, 0.1101], ["Si", 0.8333, 0.8333, 0.1101], ["Si", 0.6667, 1.0, 0.1101], ["Si", 0.8333, 0.3333, 0.1101], ["Si", 0.0, 0.6667, 0.1101], ["Si", 0.0, 0.1667, 0.1101], ["C", 0.1667, 0.6667, 0.1238], ["C", 0.3333, 0.0, 0.1238], ["C", 0.1667, 0.1667, 0.1238], ["C", 0.3333, 0.5, 0.1238], ["C", 0.5, 0.8333, 0.1238], ["C", 0.5, 0.3333, 0.1238], ["C", 0.6667, 0.6667, 0.1238], ["C", 0.8333, 0.0, 0.1238], ["C", 0.6667, 0.1667, 0.1238], ["C", 0.8333, 0.5, 0.1238], ["C", 0.0, 0.8333, 0.1238], ["C", 0.0, 0.3333, 0.1238], ["Si", 0.1667, 0.6667, 0.1651], ["Si", 0.3333, 0.0, 0.1651], ["Si", 0.1667, 0.1667, 0.1651], ["Si", 0.3333, 0.5, 0.1651], ["Si", 0.5, 0.8333, 0.1651], ["Si", 0.5, 0.3333, 0.1651], ["Si", 0.6667, 0.6667, 0.1651], ["Si", 0.8333, 0.0, 0.1651], ["Si", 0.6667, 0.1667, 0.1651], ["Si", 0.8333, 0.5, 0.1651], ["Si", 0.0, 0.8333, 0.1651], ["Si", 0.0, 0.3333, 0.1651], ["C", 1.0, 0.5, 0.1787], ["C", 0.1667, 0.8333, 0.1787], ["C", 0.0, 0.0, 0.1787], ["C", 0.1667, 0.3333, 0.1787], ["C", 0.3333, 0.6667, 0.1787], ["C", 0.3333, 0.1667, 0.1787], ["C", 0.5, 0.5, 0.1787], ["C", 0.6667, 0.8333, 0.1787], ["C", 0.5, 1.0, 0.1787], ["C", 0.6667, 0.3333, 0.1787], ["C", 0.8333, 0.6667, 0.1787], ["C", 0.8333, 0.1667, 0.1787], ["Si", 1.0, 0.5, 0.2201], ["Si", 0.1667, 0.8333, 0.2201], ["Si", 0.0, 0.0, 0.2201], ["Si", 0.1667, 0.3333, 0.2201], ["Si", 0.3333, 0.6667, 0.2201], ["Si", 0.3333, 0.1667, 0.2201], ["Si", 0.5, 0.5, 0.2201], ["Si", 0.6667, 0.8333, 0.2201], ["Si", 0.5, 1.0, 0.2201], ["Si", 0.6667, 0.3333, 0.2201], ["Si", 0.8333, 0.6667, 0.2201], ["Si", 0.8333, 0.1667, 0.2201], ["C", 0.1667, 0.6667, 0.2339], ["C", 0.3333, 0.0, 0.2339], ["C", 0.1667, 0.1667, 0.2339], ["C", 0.3333, 0.5, 0.2339], ["C", 0.5, 0.8333, 0.2339], ["C", 0.5, 0.3333, 0.2339], ["C", 0.6667, 0.6667, 0.2339], ["C", 0.8333, 0.0, 0.2339], ["C", 0.6667, 0.1667, 0.2339], ["C", 0.8333, 0.5, 0.2339], ["C", 0.0, 0.8333, 0.2339], ["C", 0.0, 0.3333, 0.2339], ["H", 0.1667, 0.6667, 0.2573], ["H", 0.3333, 0.0, 0.2573], ["H", 0.1667, 0.1667, 0.2573], ["H", 0.3333, 0.5, 0.2573], ["H", 0.5, 0.8333, 0.2573], ["H", 0.5, 0.3333, 0.2573], ["H", 0.6667, 0.6667, 0.2573], ["H", 0.8333, 0.0, 0.2573], ["H", 0.6667, 0.1667, 0.2573], ["H", 0.8333, 0.5, 0.2573], ["H", 0.0, 0.8333, 0.2573], ["H", 0.0, 0.3333, 0.2573], ["O", 0.1845, 0.3278, 0.6319], ["O", 0.2016, 0.5951, 0.7356], ["O", 0.6633, 0.4715, 0.6824], ["B", 0.1739, 0.458, 0.7417], ["O", 0.5883, 0.8468, 0.8526], ["O", 0.1945, 0.6465, 0.921], ["Si", 0.664, 0.4907, 0.6479], ["B", 0.5885, 0.4323, 0.9496], ["O", 0.1854, 0.3739, 0.7204], ["Si", 0.7799, 0.4612, 0.704], ["Si", 0.7074, 0.894, 0.6949], ["O", 0.8209, 0.6666, 0.9655], ["B", 0.0005, 0.3039, 0.8952], ["B", 0.1185, 0.2007, 0.84], ["O", 0.3656, 0.682, 0.9661], ["O", 0.483, 0.2643, 0.7588], ["O", 0.7613, 0.1219, 0.8347], ["B", 0.4923, 0.7633, 0.9503], ["Si", 0.2544, 0.7496, 0.7515], ["Si", 0.7785, 0.642, 0.81], ["O", 0.3083, 0.193, 0.636], ["O", 0.5457, 0.0732, 0.8656], ["O", 0.3582, 0.4175, 0.8992], ["B", 0.9986, 0.2836, 0.9508], ["O", 0.9614, 0.1223, 0.7637], ["B", 0.0315, 0.6695, 0.7943], ["O", 0.5116, 0.1469, 0.9149], ["O", 0.1375, 0.4022, 0.7693], ["O", 0.7045, 0.8683, 0.6324], ["O", 0.2759, 0.9627, 0.9195], ["O", 0.0552, 0.2291, 0.8166], ["Si", 0.4016, 0.0668, 0.9421], ["O", 0.2426, 0.8599, 0.729], ["B", 0.8806, 0.4713, 0.827], ["O", 0.3488, 0.1547, 0.964], ["O", 0.9718, 0.007, 0.6328], ["O", 0.5056, 0.9583, 0.8115], ["O", 0.3838, 0.6835, 0.6343], ["O", 0.9405, 0.7264, 0.7956], ["O", 0.9084, 0.4632, 0.6853], ["O", 0.3426, 0.8512, 0.8812], ["O", 0.4921, 0.9696, 0.6354], ["O", 0.1276, 0.3657, 0.8804], ["O", 0.6509, 0.3615, 0.9639], ["O", 0.289, 0.7954, 0.6709], ["Si", 0.0967, 0.2437, 0.7822], ["Si", 0.5508, 0.1886, 0.7388], ["B", 0.9676, 0.9696, 0.9332], ["O", 0.4801, 0.4594, 0.7917], ["O", 0.4749, 0.998, 0.9642], ["O", 0.9954, 0.3299, 0.9238], ["Si", 0.4027, 0.0262, 0.8882], ["O", 0.019, 0.5149, 0.9661], ["B", 0.1663, 0.3534, 0.6909], ["O", 0.234, 0.2177, 0.779], ["O", 0.9998, 0.5458, 0.8093], ["O", 0.7395, 0.9841, 0.7252], ["O", 0.2225, 0.9632, 0.6846], ["O", 0.0053, 0.0099, 0.9621], ["O", 0.592, 0.0947, 0.7601], ["O", 0.5246, 0.4981, 0.6348], ["B", 0.2393, 0.2616, 0.6491], ["Si", 0.0857, 0.6529, 0.9436], ["O", 0.8365, 0.1352, 0.6334], ["O", 0.09, 0.4027, 0.6755], ["Si", 0.6923, 0.7829, 0.8609], ["O", 0.3182, 0.0887, 0.8681], ["O", 0.877, 0.2131, 0.8802], ["O", 0.8674, 0.1942, 0.9645], ["O", 0.1548, 0.7378, 0.7787], ["B", 0.2202, 0.8714, 0.6639], ["O", 0.6137, 0.6374, 0.8804], ["Si", 0.8177, 0.9752, 0.755], ["O", 0.1508, 0.7967, 0.9653], ["Si", 0.3878, 0.233, 0.8487], ["O", 0.7072, 0.7436, 0.7024], ["O", 0.1584, 0.8541, 0.6367], ["O", 0.8256, 0.9041, 0.879], ["Si", 0.4026, 0.2826, 0.7866], ["O", 0.8417, 0.6073, 0.7242], ["O", 0.5096, 0.4829, 0.9647], ["B", 0.6075, 0.5597, 0.7801], ["O", 0.6222, 0.5979, 0.7518], ["O", 0.7531, 0.7463, 0.8313], ["O", 0.3246, 0.601, 0.8785], ["O", 0.6964, 0.3154, 0.7233], ["O", 0.5222, 0.3666, 0.8655], ["Si", 0.337, 0.7246, 0.9004], ["O", 0.0014, 0.4888, 0.6371], ["B", 0.9573, 0.0224, 0.8822], ["Si", 0.5956, 0.9966, 0.842], ["O", 0.4333, 0.0926, 0.7139], ["O", 0.8375, 0.9998, 0.6744], ["O", 0.266, 0.279, 0.8421], ["O", 0.4813, 0.7816, 0.9213], ["O", 0.952, 0.6458, 0.9257], ["O", 0.038, 0.0898, 0.8585], ["O", 0.8076, 0.6353, 0.635], ["B", 1.0, 0.449, 0.6662], ["O", 0.8915, 0.8276, 0.926], ["O", 0.4331, 0.2141, 0.8155], ["O", 0.4196, 0.8119, 0.7621], ["O", 0.6266, 0.8203, 0.9639], ["O", 0.8782, 0.3738, 0.8458], ["Si", 0.5275, 0.4719, 0.8914], ["O", 0.0078, 0.068, 0.9109], ["O", 0.229, 0.2786, 0.6784], ["O", 0.6626, 0.3482, 0.6339], ["O", 0.7697, 0.5024, 0.8267], ["O", 0.6927, 0.9278, 0.7797], ["O", 0.6062, 0.4554, 0.9204], ["B", 0.8382, 0.2359, 0.853], ["Si", 0.7642, 0.7019, 0.7314], ["B", 0.3009, 0.9717, 0.7098], ["O", 0.1302, 0.3248, 0.9644], ["B", 0.8396, 0.004, 0.6439], ["O", 0.8607, 0.8493, 0.7498], ["Si", 0.4385, 0.8244, 0.656], ["B", 0.8861, 0.712, 0.9388], ["O", 0.5472, 0.8462, 0.6821], ["Si", 0.5515, 0.949, 0.7784], ["B", 0.2701, 0.46, 0.8864]]}, "definitions": "The barrier for holes is the channel's valence edge less the insulator's, and that for electrons is the insulator's conduction edge less the channel's. By our own rule, the glass's valence edge passes over one filled level for every 20 anions, which in oxides usually puts it 0.2 to 0.7 eV under the highest, and with nitrogen can put it further. Its conduction edge passes over up to as many empty levels that are spread over fewer than ten atoms.", "run_times": ["r²SCAN and HSE06 on the channel's crystal (8 atoms): 8 s on 16 vCPUs (Intel Xeon).", "melt, quench and vibrations of the glass with PET-MAD, 6 runs (121 atoms): 1,122 to 1,188 s each on 4 vCPUs (Intel Xeon).", "r²SCAN relaxation of the glass in the DFT code, 6 runs (121 atoms): 136 to 361 s each on 16 vCPUs (AMD EPYC, Intel Xeon).", "levels of the glass in the DFT code, once with HSE06 and twice with dielectric-dependent PBE0, 6 runs (121 atoms): 180 to 384 s each on 16 vCPUs (AMD EPYC, Intel Xeon).", "melt and quench of the insulator on the channel with PET-MAD, 10 runs (290 atoms): 1,179 to 2,809 s each on 16 vCPUs (AMD EPYC).", "r²SCAN relaxation of the stack in the DFT code, 10 runs (386 atoms): 188 to 384 s each on 16 vCPUs (AMD EPYC, Intel Xeon)."]}